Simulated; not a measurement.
{"formula": "La4TcCl5", "space_group": "C2/m", "property": "orbital make-up of the electronic states", "method": {"name": "r²SCAN+rVV10, with Löwdin's projections of the states", "program": "our DFT code", "known_error": "In our tests on 61 crystals, our DFT code and VASP agreed within 0.05 eV on a centre and 1 point on a share nine times in ten, but another choice of orbitals often changes a share by 10 to 60% of itself, and typically moves a centre by 0.1 eV, or by 0.3 for an early metal's d and 0.7 for a metal's p."}, "notes": ["Our DFT code projects the states on free atoms' orbitals, made orthogonal by Löwdin's method, and our own script averages over energy, so counts and shares are approximate.", "A shell's centre is the mean energy of the middle 80% of its filled states, over all its element's atoms, and its marks are the means around their 10% and 90% points. Its count includes its share of the bonds, so a formally empty shell has one too.", "Energies are from the Fermi level, and states are counted down to −12 eV, or −17 for La 5d and Cl 3p. A shell may have gaps between its marks, so its centre is a mean and needn't be a level. Weight in a distant band can pull a mark far out, and the centre too.", "Densities of states are of both spins, and are converged to about 5%, except beside narrow peaks and in dips. Those at the Fermi level are averaged over about 0.1 eV, so beside a steep edge they take in its tail.", "The rest of the states lies in shells that aren't named, such as most elements' outer s, or in no orbital, as between the atoms. Most metals' empty p shells aren't projected on, so their neighbours' counts and shares take in part of that weight.", "The d shell of La is wide enough to take in part of the neighbours' states, so its weight in the filled states and at the Fermi level can be too high.", "The f shell of La is empty in the free atom, so its count is mixed in from other states, and its weight in the filled states and at the Fermi level depends much on the projection.", "The remaining notes are on the crystal's structure and ground state.", "Without a U, r²SCAN+rVV10 can turn an insulating oxide or halide with moments into a metal.", "r²SCAN+rVV10 can give a metal moments that are too large, or that the real one lacks, and can choose the wrong order."], "caution": "The crystal's structure or ground state is in some doubt; see the notes after the results.", "structure": {"cell": {"a": 17.89, "b": 4.207, "c": 8.725, "beta": 114.32}, "sites": [["La", "4i", 0.1542, 0, 0.0676], ["La", "4i", 0.4688, 0, 0.7309], ["Tc", "2a", 0, 0, 0], ["Cl", "2c", 0, 0, 0.5], ["Cl", "4i", 0.3477, 0, 0.1738], ["Cl", "4i", 0.2985, 0, 0.6783]], "relaxed_in": "r²SCAN+rVV10", "starting_structure": "a calculated one from the Alexandria database"}, "values": {"filled_shells": {"La 5d": {"electrons_per_atom": 1.8, "centre_eV": -2.77, "lower_mark_eV": -6.5, "upper_mark_eV": -0.4}, "La 4f": {"electrons_per_atom": 0.2, "centre_eV": -2.34, "lower_mark_eV": -5.9, "upper_mark_eV": -0.4}, "Tc 4d": {"electrons_per_atom": 6.2, "centre_eV": -1.77, "lower_mark_eV": -2.5, "upper_mark_eV": -1.0}, "Cl 3p": {"electrons_per_atom": 5.4, "centre_eV": -6.0, "lower_mark_eV": -6.7, "upper_mark_eV": -5.3}}, "states_at_the_fermi_level_per_eV_per_atom": 0.32, "mean_states_per_eV_per_atom_in_ranges_from_the_fermi_level": {"−1.5 to 0 eV": 0.45, "−0.3 to 0 eV": 0.4, "0 to 0.3 eV": 0.37, "0 to 1.5 eV": 0.82}, "shares_at_the_fermi_level_percent": {"La 5d": 63, "Tc 4d": 16, "La 4f": 7, "Cl 3p": 2, "the rest": 12}, "states_at_the_fermi_level_per_eV_per_atom_of_its_element": {"La 5d": 0.51, "La 4f": 0.057, "Tc 4d": 0.51, "Cl 3p": 0.015}}, "ground_state": {"method": "r²SCAN+rVV10", "program": "our DFT code", "energy_above_hull_meV_per_atom": 34, "magnetic_order": "ferromagnetic", "kind_of_order_is_decided_in_this_method": false}, "notes_on_the_results": {"notes": ["Within 1.5 eV of the Fermi level the density of states, per eV and atom and averaged over about 0.1 eV, is highest (2.29) at the upper end of that range. Within 1.5 eV of the Fermi level it is lowest (0.099) at −0.70 eV.", "The remaining notes are on the crystal's structure and ground state.", "The crystal's relaxation moved far from the starting structure.", "The magnetic order is undecided, since the lowest states are too close to rank with confidence."]}, "run_times": {"this_property": ["Our DFT code, r²SCAN+rVV10 single point with density of states, 3 runs (10 atoms, 2,304-point k-mesh for the density of states, spin-polarised): from 2.8 min (405 k-points) to 7.0 min (1,183 k-points) on 16 vCPUs (Intel Xeon), summing to 15 min."]}}